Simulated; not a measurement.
{"material": "amorphous B₅₂H₂₃N₁₅Si₁₀ at 2.345 g/cm³", "nominal_atomic_percent": {"B": 52.0, "H": 23.0, "N": 15.0, "Si": 10.0}, "how_its_cells_were_made": "Learned potentials (NEPs) cooled 6 melts of about 120 atoms (starting temperature 3000 to 3300 K) at 6.6 to 7.3 K/ps, at the stated density. Of several coolings of each, the amorphous one of lowest energy was annealed by the learned potential PET-MAD. The amorphous ones were 6 from NEP89. VASP, in r²SCAN+rVV10 without spin, then relaxed each glass's atoms at 0 K. Springs hindered gas molecules from forming while it was hot. The density is an input. So fast a quench leaves far more dangling bonds than a real film has, and the composition may really crystallise or unmix.", "cell": "Number 3 of 6. One cell's values scatter about the glass's.", "atoms_in_the_cell": {"B": 62, "H": 28, "N": 18, "Si": 12}, "structure": {"method": "A learned potential's quench, last relaxed in r²SCAN+rVV10 by our DFT code.", "cubic_cell_side_angstrom": 9.697, "positions_angstrom": {"B": [[4.93, 5.24, 4.0], [3.39, 9.25, 3.95], [5.99, 3.83, 0.39], [2.66, 2.41, 0.42], [2.73, 4.89, 1.89], [5.41, 1.48, 4.85], [3.41, 3.25, 1.8], [4.98, 6.68, 1.5], [9.68, 5.86, 2.92], [1.55, 4.95, 0.63], [3.27, 6.58, 2.08], [5.78, 0.77, 6.52], [0.67, 3.05, 2.4], [4.53, 1.93, 6.27], [4.54, 8.04, 4.38], [8.86, 9.23, 3.42], [8.25, 7.26, 7.3], [1.31, 9.42, 8.99], [9.37, 8.1, 6.5], [2.48, 0.06, 5.4], [6.28, 5.17, 1.32], [3.06, 4.1, 0.33], [2.16, 3.67, 2.93], [0.98, 4.72, 2.23], [6.56, 1.28, 1.52], [0.93, 2.27, 0.85], [2.97, 8.15, 5.19], [8.31, 1.77, 3.33], [4.54, 6.81, 3.26], [4.7, 0.52, 3.7], [2.76, 7.18, 9.22], [7.82, 9.18, 1.13], [4.41, 6.77, 9.27], [6.57, 7.45, 7.18], [5.9, 2.17, 0.11], [0.92, 9.5, 5.16], [5.69, 6.29, 8.16], [5.87, 8.06, 5.68], [4.3, 7.68, 6.06], [2.72, 8.81, 0.06], [1.45, 3.51, 9.39], [3.02, 1.17, 6.47], [1.74, 6.73, 7.96], [2.14, 7.5, 1.14], [5.34, 6.39, 6.41], [6.71, 4.48, 5.54], [3.24, 8.99, 6.83], [6.57, 5.18, 9.23], [1.32, 8.99, 0.94], [5.09, 8.88, 7.1], [2.68, 4.9, 4.69], [3.6, 1.33, 4.79], [4.37, 0.72, 7.45], [2.28, 8.33, 8.0], [2.12, 2.12, 2.08], [9.05, 6.51, 5.86], [5.52, 7.93, 8.51], [0.26, 3.87, 0.95], [9.56, 2.83, 7.52], [3.28, 5.72, 3.49], [1.3, 6.37, 9.66], [5.99, 6.1, 2.74]], "H": [[8.02, 3.31, 8.68], [5.84, 0.36, 4.42], [2.16, 1.86, 6.91], [8.29, 6.73, 4.97], [5.4, 1.82, 1.22], [2.81, 9.12, 2.93], [1.01, 0.06, 1.75], [0.48, 2.0, 4.09], [9.09, 2.37, 9.48], [6.41, 8.26, 9.28], [1.05, 0.77, 8.48], [7.74, 2.94, 1.74], [1.21, 8.73, 3.3], [7.05, 4.05, 6.62], [0.32, 6.4, 3.92], [2.11, 7.35, 4.97], [6.98, 6.79, 3.22], [2.23, 3.6, 4.16], [4.48, 3.0, 2.21], [0.36, 7.37, 5.64], [0.24, 1.36, 0.6], [8.85, 4.18, 0.64], [3.07, 2.2, 4.22], [5.03, 4.18, 3.46], [6.05, 2.38, 4.4], [4.77, 0.89, 2.6], [2.28, 1.12, 2.65], [6.75, 8.33, 4.92]], "N": [[2.76, 4.55, 6.04], [7.57, 2.04, 2.18], [0.07, 5.17, 5.87], [8.64, 8.6, 2.13], [7.58, 4.34, 4.44], [9.53, 2.64, 3.62], [8.13, 9.46, 9.44], [7.14, 0.94, 7.0], [9.58, 9.46, 6.22], [6.48, 9.55, 1.53], [3.93, 9.51, 0.51], [9.4, 6.86, 0.01], [0.46, 9.03, 3.92], [9.2, 2.52, 6.15], [5.38, 5.1, 5.5], [0.94, 3.64, 7.97], [8.57, 2.42, 8.6], [8.11, 0.63, 4.18]], "Si": [[4.09, 1.28, 9.29], [9.12, 3.82, 5.03], [7.33, 1.13, 8.69], [5.27, 8.54, 0.82], [7.78, 5.32, 2.97], [8.42, 0.96, 5.89], [1.37, 5.01, 6.99], [4.57, 4.69, 8.72], [4.32, 3.92, 6.53], [9.33, 8.39, 8.75], [8.25, 5.91, 8.68], [0.08, 7.3, 1.69]]}}, "density": {"method": "It's an input.", "g_per_cm3": 2.35}, "pressure": {"method": "The static pressure at that density, in r²SCAN+rVV10 by our DFT code.", "known_error": "It was within 1.5 GPa of VASP's in 19 films. It depends on the quench, and isn't a prediction of a deposited film's stress.", "gpa": 9.6}, "thermal_conductivity": {"method": "Calculated by the harmonic theory of Allen and Feldman, in r²SCAN+rVV10 without spin, by our plane-wave PAW DFT code. That relaxed the cell's atoms again at its volume, to 0.003 eV/Å, and found its force constants by perturbation theory, at 500 eV and the k-point (¼, ¼, ¼). They were interpolated to 4×4×4 wavevectors, with the long-ranged forces of the Born charges. A mode's diffusivity sums its couplings to the others by the heat flux, and we gave that sum's delta function a Gaussian's standard deviation of 2.1 meV, which is four spacings of the lower half of the modes. The modes have Bose–Einstein statistics, and the structure is frozen at every temperature. Anharmonicity, the long free paths of sound waves, any electrons' heat and a film's interfaces are left out.", "known_error": "It failed its check, and can read far too low. For 17 films of silicon nitride, silicon and carbon at room temperature, it gave a median 0.7 of the measured value, and 0.4 to 1.0 for eight in ten. It told them apart no better than one constant does. Hydrogenated silicon came out at a third of the measured value, and a bulk diamond-like carbon at under a tenth. Three carbon films read 0.8 to 1.5 at room temperature, and 0.4 to 0.9 at 100 K.", "cautions": ["Some of these results are doubtful; see the notes after them."], "at_300_k_w_per_m_k": 1.09, "along_x_y_and_z_at_300_k_w_per_m_k": [1.08, 1.03, 1.16], "by_temperature_w_per_m_k": {"100 K": 0.425, "150 K": 0.666, "200 K": 0.849, "250 K": 0.986, "300 K": 1.09, "400 K": 1.23, "500 K": 1.31, "600 K": 1.37}, "notes_on_the_results": {"cautions": ["In this cell, halving or doubling the Gaussian changes the value at 100 K by 24%."]}}, "dielectric_response": {"method": "Perturbation theory in r²SCAN+rVV10 by our DFT code, on a shifted 2×2×2 mesh, with the ions' part from the harmonic modes at Γ. One soft mode can dominate that part in a cell.", "known_error": "These weren't checked against measurements, and defect levels in a quenched cell's gap can inflate them. In 16 cells the electronic constant was a median 7% above that of a method in VASP, and the static one 11%.", "electronic_dielectric_constant": 8.09, "static_dielectric_constant": 11.5, "mean_born_charges_e": {"B": 0.23, "H": -0.11, "N": -2.56, "Si": 2.9}}, "run_times": ["r²SCAN+rVV10 relaxation, perturbation theory with a field and Allen–Feldman sums in our DFT code (120 atoms): 532 s on 16 vCPUs (AMD EPYC)."]}